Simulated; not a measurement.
{"formula": "Ta2O5", "space_group": "Pmma", "property": "band gap under pressure", "method": {"name": "r²SCAN, from cells of slightly less and more volume with the shape and atoms relaxed, at 0 K", "program": "dft", "known_error": "In our tests of r²SCAN on nine mostly stiff crystals without moments, the gap's dE/d ln V was on average 1.0 eV from the measured one and its dE/dP 7 meV per GPa, though a soft crystal's error per GPa can be many times that."}, "notes": ["The slopes leave out spin–orbit coupling, which can change them.", "The remaining notes are on the crystal's structure and ground state.", "The gap in r²SCAN is typically 20 to 30% too narrow, by our tests."], "caution": "Some of these results are doubtful; see the notes after them.", "structure": {"cell": {"a": 7.337, "b": 3.841, "c": 6.178}, "sites": [["Ta", "2a", 0, 0, 0], ["Ta", "2e", 0.25, 0, 0.4677], ["O", "2b", 0, 0.5, 0], ["O", "2e", 0.25, 0, 0.1238], ["O", "2f", 0.25, 0.5, 0.4335], ["O", "4i", 0.0644, 0, 0.6871]], "relaxed_in": "r²SCAN", "starting_structure": "a calculated one from the Materials Project"}, "values": {"gap_slope_with_pressure_meV_per_GPa": 13.1, "gap_slope_with_log_volume_eV": -2.8, "least_direct_gap_slope_with_log_volume_eV": -0.86, "hydrostatic_bulk_modulus_GPa": 215}, "ground_state": {"method": "r²SCAN", "program": "dft", "energy_above_hull_meV_per_atom": 43, "band_gap_eV": 2.51, "band_gap_with_spin_orbit_eV": 2.49, "magnetic_order": "none"}, "notes_on_the_results": {"notes": ["With 2% less and more volume (steps of 0.02 in ln V), and the shape and atoms relaxed, the pressure changes by +4.57 and −4.02 GPa, which is a bulk modulus of 215 GPa. Each 1% of volume changes a by 0.58%, b by 0.22% and c by 0.21%.", "The r²SCAN gap changes by +57 meV when squeezed and by −55 meV when stretched, so dE/d ln V is −2.80 eV and dE/dP is 13.1 meV per GPa.", "The least direct gap changes by +20 meV when squeezed and by −15 meV when stretched, so its dE/d ln V is −0.86 eV and its dE/dP is 4.0 meV per GPa.", "Its elastic constants didn't settle whether the structure is mechanically stable, and these results are for it with its symmetry kept.", "A slope of under 1 eV in the volume is within the method's error, so even its sign is unsure.", "The remaining notes are on the crystal's structure and ground state.", "The crystal lies 43 meV per atom above another structure of this formula, one built by analogy with a form of Nb₂O₅, in space group C2/c.", "Another structure of this formula, one from the Materials Project in space group C2/m, lies 29 meV per atom below the crystal."]}, "run_times": {"this_property": ["r²SCAN relaxation in a fixed cell, 6 runs (14 atoms, 224 k-points): from 8 s (2 steps) to 13 s (5 steps) on 16 vCPUs (AMD EPYC), summing to 62 s.", "r²SCAN single point with band energies, 3 runs (14 atoms, 48 k-points, bands at 59 k-points): 9 to 11 s each on 4 vCPUs (AMD EPYC), summing to 30 s.", "Together these used 19 vCPU-minutes."]}}